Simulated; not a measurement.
{"formula": "Ni12Cu2Si7", "space_group": "P-6", "property": "Bader charges", "method": {"name": "r²SCAN, with Bader's analysis of the density", "program": "our DFT code", "known_error": "In our tests on over 100 crystals, our DFT code's and VASP's mean charges of an element differed by 0.01 e in the median, and by about 0.3 e at most, in perchlorates, where our DFT code's match a calculation with all the electrons."}, "notes": ["Sites are numbered by element in the order of the structure's list, and are given only where an element's atoms differ by 0.05 e or more.", "A Bader charge is not an oxidation state: in a salt it's usually smaller, and in an alloy it also counts how the atoms share the space.", "Our own script averages the atoms' charges, and gives any maximum of the density on a bond between two like atoms of a non-metal or metalloid to those atoms.", "Electrons between the atoms, as in an electride, count as an atom's unless the density has a maximum there."], "structure": {"cell": {"a": 9.948, "c": 2.681}, "sites": [["Ni", "3j", 0.1275, 0.4202, 0], ["Ni", "3j", 0.4092, 0.2442, 0], ["Ni", "3k", 0.0475, 0.7992, 0.5], ["Ni", "3k", 0.5129, 0.0981, 0.5], ["Cu", "1a", 0, 0, 0], ["Cu", "1d", "1/3", "2/3", 0.5], ["Si", "1e", "2/3", "1/3", 0], ["Si", "3j", 0.0847, 0.625, 0], ["Si", "3k", 0.2482, 0.0416, 0.5]], "relaxed_in": "r²SCAN", "starting_structure": "a calculated one from the Alexandria database"}, "values": {"mean_charges_e": {"Ni": -0.27, "Cu": 0.14, "Si": 0.42}, "charges_of_unlike_sites_e": {"Ni1": -0.29, "Ni2": -0.35, "Ni3": -0.3, "Ni4": -0.13, "Si1": 0.43, "Si2": 0.38, "Si3": 0.46}, "mean_basin_volumes_Å3": {"Ni": 10.9, "Cu": 11.2, "Si": 10.9}}, "ground_state": {"method": "r²SCAN", "program": "our DFT code", "energy_above_hull_meV_per_atom": 26, "magnetic_order": "none"}, "run_times": {"this_property": ["Our DFT code, r²SCAN single point with Bader charges (21 atoms, 450 k-points): 52 s on 16 vCPUs (Intel Xeon)."]}}